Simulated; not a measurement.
{"formula": "Ba2Pd6SnP", "space_group": "R-3m", "property": "Mössbauer parameters", "of": {"nucleus": "119Sn"}, "method": {"name": "r²SCAN", "program": "dft", "known_error": "In our tests its isomer shifts missed 27 measured ones by 0.12 mm/s on average, and its splittings were typically a quarter off, and too large for tin(II)."}, "notes": ["The parameters are for atoms at rest. Velocities are for the γ ray of 23.87 keV. The splitting has the sign of eQVzz, for the excited level's tabulated quadrupole moment Q of −132 mb (Stone, IAEA, INDC(NDS)-0833, 2021).", "The isomer shift is against CaSnO₃ or SnO₂, from the density at the nucleus by a straight line that is fitted to the measured shifts of 27 sites. How well it ranks similar crystals hasn't been tested.", "Spin–orbit coupling is left out, which can move the gradients at and beside Sn. In our tests it moved some heavy elements' by next to nothing, and Bi's in Bi₂Se₃ by over half."], "structure": {"cell": {"a": 6.553, "c": 17.903}, "sites": [["Ba", "6c", 0, 0, 0.2819], ["Pd", "18h", 0.143, 0.857, 0.1164], ["Sn", "3a", 0, 0, 0], ["P", "3b", 0, 0, 0.5]], "relaxed_in": "r²SCAN", "starting_structure": "a calculated one from the Alexandria database"}, "values": {"sites": {"Sn": {"isomer_shift_mm_per_s": 1.57, "quadrupole_splitting_mm_per_s": 1.74, "Vzz_1e21_V_per_m2": -21.0, "asymmetry": 0, "Vzz_axis": "along c"}}}, "ground_state": {"method": "r²SCAN", "program": "dft", "energy_above_hull_meV_per_atom": 9, "magnetic_order": "none"}, "notes_on_the_results": {"notes": ["By Löwdin's projections, Sn's valence shell holds 1.29 s and 2.92 p electrons, of which the p orbital along the axis of Vzz holds 1.11 electrons, and the two across it 0.90 each on average. These counts move charge from anions to cations, so they compare only between sites with like neighbours, and to about 0.03 electron. In our tests such counts followed large changes of a gradient, but not always those of about 10%. In a few test crystals an s electron was worth about +3.6 mm/s of shift, and a p electron −0.4."]}, "run_times": {"this_property": ["r²SCAN single point with electric field gradients, 2 runs (10 atoms): 14 s (1,024 k-points) and 18 s (2,000 k-points) on 16 vCPUs (AMD EPYC).", "r²SCAN single point (10 atoms, 432 k-points): 30 s on 4 vCPUs (AMD EPYC).", "Together these used 11 vCPU-minutes."]}}